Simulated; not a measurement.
{"formula": "LiGaHfCl6", "space_group": "P-31c", "property": "band gap", "method": {"name": "HSE06, without phonons or spin–orbit coupling, but for the values that name the coupling", "program": "dft", "known_error": "In our tests on 31 oxides and halides of Zn, Cd, Ga, In, Ge, Sn or Sb, HSE06's gap was nearly always narrower than the measured one, by 0.55 eV on average."}, "notes": ["The change that spin–orbit coupling makes to the gap is from HSE06 made self-consistent with it."], "values": {"band_gap_eV": 3.52, "gap_type": "indirect", "valence_top_at": "Γ", "conduction_bottom_at": "M", "least_direct_gap_eV": 3.81, "least_direct_gap_at": "Γ", "band_gap_with_spin_orbit_eV": 3.49, "least_direct_gap_with_spin_orbit_eV": 3.75}, "structure": {"cell": {"a": 6.479, "c": 12.593}, "sites": [["Li", "2c", "1/3", "2/3", 0.25], ["Ga", "2b", 0, 0, 0], ["Hf", "2d", "2/3", "1/3", 0.25], ["Cl", "12i", 0.01, 0.3735, 0.6374]], "relaxed_in": "r²SCAN+rVV10", "starting_structure": "a calculated one from the Alexandria database"}, "ground_state": {"method": "r²SCAN+rVV10", "program": "dft", "energy_above_hull_meV_per_atom": 37, "band_gap_eV": 2.84, "band_gap_with_spin_orbit_eV": 2.8, "magnetic_order": "none"}, "run_times": {"this_property": ["HSE06 single point with band energies (18 atoms, 32 k-points, bands at 2 k-points): 55 s on 16 vCPUs (Intel Xeon).", "HSE06 single point (18 atoms, 12 k-points): 17 s on 16 vCPUs (Intel Xeon).", "HSE06+SOC single point (18 atoms, 12 k-points): 2.4 min on 16 vCPUs (Intel Xeon).", "Together these used 58 vCPU-minutes."]}}